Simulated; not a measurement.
{"material": "amorphous P₀.₇Lu₀.₃O₂.₂ on GaN", "family": "amorphous insulators on GaN and silicon carbide", "design": {"channel": "GaN", "host": "P", "guest": "Lu", "share": 0.3, "nitrogen": 0}, "what": "one cell of amorphous P₀.₇Lu₀.₃O₂.₂", "formula": "Lu10O75P24", "method": "Quenched from the melt with the learned potential PET-MAD, which also gave the vibrations, and relaxed with its cell in r²SCAN (our DFT code). The gap with vibrations is from one snapshot, so its difference from the gap at rest is noisy. A gap is at Γ. It passes over one filled level for every 20 anions, and up to as many empty ones that are spread over fewer than ten atoms. The optical permittivity is from r²SCAN in VASP.", "check_against_measurements": {"summary": "Barriers for holes were compared with 18 photoemission values from three groups, mostly of simple oxides on GaN. A change of insulator within one group's values was 0.63 eV off, against 1.03 eV for predicting no change, but among the metal oxides alone it was hardly better than predicting no change. Barriers for electrons failed the same check (1.6 eV off, no better than no change), and oxynitrides, the interface's own dipole and the other properties are unchecked.", "properties": {"barrier for holes": {"bar": "missed, with an error in a change of 0.63 eV, where 0.5 was allowed and predicting no change gives 1.03", "least_change_taken_as_resolved": "0.65 eV"}}, "failed": {"barrier for electrons": "an error in a change of 1.63 eV, against a bar of 0.50 and 1.60 for predicting no change"}}, "known_limit": "Against 12 measured cases on GaN and SiC, ten of this method's conduction edges were within about 0.8 eV, as often high as low. MgO's was about 3 eV too low, and that of an oxide of Al and Ti 1.5 eV too high. So a change in the barrier for electrons between insulators was no better than predicting none.", "caveats": ["By our own rule, a cell is partly crystallised if its cations' strongest Bragg peak is over half a perfect crystal's. Glassy ones have 0.15 to 0.4 of it, and some lie between.", "The hybrid's gaps of these glasses can miss those of real films by about 2 eV either way. Silica's is 9.9 eV against a measured 8.9 (Afanas'ev and Stesmans, 2000), and MgO's barriers on GaN are 2.3 eV for holes and 0.1 for electrons, against a measured 1.2 and 2.8 (Supardan and colleagues, 2019)."], "quench_ps": 14.4, "partly_crystallised": false, "density_g_cm3": 3.581, "optical_permittivity_zz": 2.31, "gap_ev": {"r2scan": 5.735, "hse06": 6.898, "dielectric_dependent_pbe0": 9.542, "dielectric_dependent_pbe0_with_vibrations": 9.108}, "cations": {"Lu": {"anions_around": 6.0, "median_bond_angstrom": 2.2}, "P": {"anions_around": 4.0, "median_bond_angstrom": 1.521}}, "largest_force_left_ev_angstrom": 0.048, "structure_from_learned_potential": {"lattice_angstrom": [[11.976, 0.0, 0.0], [0.0, 11.976, 0.0], [0.0, 0.0, 11.976]], "sites_fractional": [["O", 0.1937, 0.6529, 0.154], ["O", 0.1159, 0.6627, 0.9553], ["O", 0.1216, 0.1278, 0.7062], ["O", 0.2298, 0.0487, 0.8744], ["O", 0.3973, 0.3368, 0.4042], ["O", 0.8502, 0.5057, 0.4942], ["O", 0.1212, 0.9565, 0.4468], ["O", 0.7131, 0.3464, 0.0368], ["P", 0.427, 0.779, 0.9813], ["O", 0.3162, 0.7136, 0.9976], ["P", 0.4905, 0.1677, 0.9891], ["O", 0.0004, 0.9956, 0.9035], ["O", 0.0368, 0.3831, 0.3709], ["P", 0.638, 0.6681, 0.9797], ["P", 0.2265, 0.1365, 0.7792], ["O", 0.6786, 0.7281, 0.7142], ["Lu", 0.6081, 0.8193, 0.2074], ["O", 0.3228, 0.8876, 0.5976], ["O", 0.5926, 0.6513, 0.5442], ["O", 0.473, 0.8367, 0.0819], ["Lu", 0.8446, 0.1658, 0.4018], ["P", 0.3815, 0.2213, 0.3631], ["P", 0.928, 0.185, 0.1238], ["O", 0.9467, 0.8899, 0.5359], ["O", 0.1139, 0.4, 0.9494], ["O", 0.1627, 0.8425, 0.0617], ["P", 0.3716, 0.776, 0.5733], ["O", 0.5457, 0.9706, 0.2824], ["O", 0.5891, 0.0157, 0.6753], ["O", 0.8182, 0.4202, 0.6868], ["Lu", 0.3255, 0.4796, 0.4889], ["O", 0.3126, 0.6668, 0.5792], ["O", 0.4611, 0.565, 0.4128], ["O", 0.6897, 0.8898, 0.5418], ["P", 0.9996, 0.9291, 0.4284], ["O", 0.922, 0.6546, 0.619], ["Lu", 0.2889, 0.3722, 0.9525], ["O", 0.4287, 0.1194, 0.0982], ["O", 0.6807, 0.7881, 0.9254], ["Lu", 0.7463, 0.4124, 0.8565], ["O", 0.5158, 0.5962, 0.7356], ["O", 0.9344, 0.0211, 0.3739], ["O", 0.3861, 0.4693, 0.8354], ["P", 0.0738, 0.3327, 0.4805], ["P", 0.8624, 0.397, 0.5734], ["Lu", 0.1897, 0.0872, 0.5449], ["Lu", 0.138, 0.0134, 0.0258], ["O", 0.5801, 0.4036, 0.7735], ["O", 0.7049, 0.9235, 0.0874], ["O", 0.5095, 0.6762, 0.9513], ["P", 0.0034, 0.4031, 0.0076], ["O", 0.9325, 0.6559, 0.2439], ["P", 0.3031, 0.5696, 0.1924], ["P", 0.9268, 0.6131, 0.5015], ["O", 0.007, 0.4619, 0.1197], ["O", 0.2459, 0.5282, 0.3038], ["O", 0.4427, 0.7747, 0.4587], ["O", 0.6151, 0.157, 0.0332], ["O", 0.743, 0.2262, 0.8747], ["O", 0.2423, 0.2147, 0.0547], ["O", 0.9935, 0.3805, 0.5797], ["O", 0.4795, 0.7816, 0.661], ["P", 0.4732, 0.4627, 0.7455], ["Lu", 0.0627, 0.5311, 0.2687], ["O", 0.7533, 0.0888, 0.5534], ["O", 0.4253, 0.4403, 0.6307], ["O", 0.6036, 0.7085, 0.3461], ["O", 0.3224, 0.2305, 0.2442], ["O", 0.2507, 0.0425, 0.1703], ["O", 0.4549, 0.285, 0.9731], ["O", 0.9999, 0.0825, 0.1186], ["Lu", 0.8248, 0.8054, 0.6254], ["P", 0.3062, 0.15, 0.1408], ["O", 0.9003, 0.2269, 0.2381], ["O", 0.6602, 0.6794, 0.1012], ["O", 0.4031, 0.64, 0.2049], ["O", 0.8116, 0.3071, 0.5046], ["O", 0.8507, 0.7017, 0.433], ["O", 0.4167, 0.8492, 0.8779], ["O", 0.9822, 0.2714, 0.0429], ["P", 0.1858, 0.7204, 0.0361], ["O", 0.3186, 0.0962, 0.6911], ["O", 0.3027, 0.4768, 0.106], ["P", 0.5803, 0.0705, 0.3479], ["O", 0.9929, 0.8263, 0.3407], ["P", 0.7227, 0.2279, 0.9988], ["O", 0.4983, 0.1721, 0.3271], ["O", 0.7816, 0.9696, 0.8901], ["O", 0.1887, 0.3679, 0.5185], ["O", 0.8787, 0.8365, 0.9832], ["O", 0.6886, 0.5761, 0.9157], ["P", 0.6567, 0.01, 0.5677], ["P", 0.5719, 0.6871, 0.6683], ["P", 0.8876, 0.7514, 0.31], ["P", 0.9094, 0.9183, 0.8767], ["O", 0.4785, 0.087, 0.8944], ["Lu", 0.4365, 0.9812, 0.7579], ["O", 0.791, 0.8162, 0.2685], ["O", 0.9077, 0.4334, 0.9322], ["O", 0.5622, 0.0458, 0.4759], ["O", 0.0584, 0.2055, 0.4802], ["O", 0.6937, 0.1159, 0.3236], ["O", 0.9122, 0.8555, 0.7702], ["P", 0.7521, 0.8798, 0.9835], ["O", 0.036, 0.5978, 0.4447], ["O", 0.8119, 0.1539, 0.0631], ["P", 0.5224, 0.6701, 0.4298], ["O", 0.3198, 0.1406, 0.4354], ["O", 0.254, 0.2518, 0.82]]}, "structure_after_r2scan": {"lattice_angstrom": [[11.581, 0.254, 0.146], [0.254, 12.577, 0.392], [0.146, 0.392, 11.777]], "sites_fractional": [["O", 0.1975, 0.6357, 0.1431], ["O", 0.1038, 0.7142, 0.9707], ["O", 0.1133, 0.1176, 0.7103], ["O", 0.2472, 0.0714, 0.8769], ["O", 0.4215, 0.3171, 0.3911], ["O", 0.846, 0.5042, 0.4979], ["O", 0.1283, 0.9484, 0.4633], ["O", 0.703, 0.3483, 0.0478], ["P", 0.4311, 0.7981, 0.9817], ["O", 0.3207, 0.7213, 0.9922], ["P", 0.4888, 0.1725, 0.9887], ["O", 0.0808, 0.9061, 0.8991], ["O", 0.0323, 0.3786, 0.3663], ["P", 0.6405, 0.655, 0.9885], ["P", 0.2151, 0.1542, 0.7759], ["O", 0.67, 0.7028, 0.6996], ["Lu", 0.6241, 0.8258, 0.1942], ["O", 0.3213, 0.9376, 0.6284], ["O", 0.5515, 0.6779, 0.5298], ["O", 0.4609, 0.8353, 0.0938], ["Lu", 0.864, 0.1686, 0.41], ["P", 0.3939, 0.2084, 0.3578], ["P", 0.9377, 0.1921, 0.1114], ["O", 0.9576, 0.8663, 0.561], ["O", 0.0989, 0.432, 0.9521], ["O", 0.1849, 0.8407, 0.1041], ["P", 0.3445, 0.8196, 0.6125], ["O", 0.5948, 0.9843, 0.2484], ["O", 0.5779, 0.0323, 0.6611], ["O", 0.8137, 0.4061, 0.6889], ["Lu", 0.3357, 0.4541, 0.4559], ["O", 0.2642, 0.7392, 0.652], ["O", 0.3798, 0.6212, 0.427], ["O", 0.7162, 0.8985, 0.5782], ["P", 0.0035, 0.9186, 0.4518], ["O", 0.915, 0.6407, 0.6241], ["Lu", 0.2709, 0.3695, 0.9349], ["O", 0.4138, 0.1229, 0.0928], ["O", 0.7446, 0.7169, 0.925], ["Lu", 0.7289, 0.4159, 0.8586], ["O", 0.4803, 0.6087, 0.7233], ["O", 0.9316, 0.0115, 0.4022], ["O", 0.3603, 0.4688, 0.8111], ["P", 0.0757, 0.3258, 0.4767], ["P", 0.8593, 0.392, 0.5721], ["Lu", 0.1962, 0.0765, 0.5513], ["Lu", 0.1522, 0.0053, 0.0216], ["O", 0.5721, 0.4262, 0.7602], ["O", 0.7105, 0.8841, 0.0325], ["O", 0.5276, 0.7191, 0.9347], ["P", 0.9831, 0.4215, 0.0105], ["O", 0.9598, 0.6793, 0.2404], ["P", 0.3103, 0.5374, 0.1742], ["P", 0.9234, 0.6055, 0.5064], ["O", 0.98, 0.4663, 0.1274], ["O", 0.2452, 0.4954, 0.2855], ["O", 0.3883, 0.8115, 0.4821], ["O", 0.6079, 0.1695, 0.0514], ["O", 0.7354, 0.2387, 0.8844], ["O", 0.2269, 0.2328, 0.0602], ["O", 0.996, 0.3705, 0.5791], ["O", 0.4734, 0.8009, 0.6732], ["P", 0.4589, 0.479, 0.7269], ["Lu", 0.0553, 0.5273, 0.2683], ["O", 0.7566, 0.096, 0.55], ["O", 0.4254, 0.4585, 0.607], ["O", 0.5256, 0.7506, 0.3325], ["O", 0.317, 0.2267, 0.2477], ["O", 0.2345, 0.057, 0.1761], ["O", 0.4445, 0.2824, 0.9558], ["O", 0.0095, 0.0987, 0.0703], ["Lu", 0.8371, 0.7947, 0.6759], ["P", 0.2907, 0.1594, 0.1428], ["O", 0.9383, 0.209, 0.2352], ["O", 0.6462, 0.6722, 0.1117], ["O", 0.4171, 0.5916, 0.189], ["O", 0.8125, 0.3118, 0.4997], ["O", 0.8522, 0.6938, 0.4285], ["O", 0.4008, 0.88, 0.889], ["O", 0.9678, 0.2924, 0.0333], ["P", 0.2013, 0.7343, 0.057], ["O", 0.3194, 0.1399, 0.6892], ["O", 0.2988, 0.4625, 0.0827], ["P", 0.6103, 0.0682, 0.3295], ["O", 0.9992, 0.8291, 0.357], ["P", 0.716, 0.2374, 0.0114], ["O", 0.5054, 0.1534, 0.309], ["O", 0.7875, 0.8889, 0.8254], ["O", 0.1965, 0.3545, 0.5055], ["O", 0.9117, 0.8138, 0.9885], ["O", 0.642, 0.5493, 0.9421], ["P", 0.6685, 0.0122, 0.5689], ["P", 0.5509, 0.6956, 0.6608], ["P", 0.9009, 0.7579, 0.3153], ["P", 0.0212, 0.8031, 0.9025], ["O", 0.4996, 0.0946, 0.8988], ["Lu", 0.4308, 0.0141, 0.7653], ["O", 0.7984, 0.8199, 0.269], ["O", 0.8857, 0.4604, 0.9349], ["O", 0.5891, 0.02, 0.4537], ["O", 0.0609, 0.2045, 0.4794], ["O", 0.716, 0.1314, 0.316], ["O", 0.9849, 0.7593, 0.7966], ["P", 0.7827, 0.8356, 0.9422], ["O", 0.0374, 0.583, 0.4477], ["O", 0.8101, 0.1656, 0.0779], ["P", 0.4574, 0.7114, 0.433], ["O", 0.3331, 0.1361, 0.4422], ["O", 0.2041, 0.2651, 0.8149]]}, "run_times": ["r²SCAN and HSE06 on the channel's crystal in our DFT code (4 atoms): 11 s on 16 vCPUs (Intel Xeon).", "melt, quench and vibrations of the glass with PET-MAD, 6 runs (109 atoms): 2,898 to 3,067 s each on 4 vCPUs (AMD EPYC).", "r²SCAN relaxation of the glass in our DFT code, 6 runs (109 atoms): 310 to 985 s each on 16 vCPUs (Intel Xeon).", "levels of the glass in our DFT code, once with HSE06 and twice with dielectric-dependent PBE0, 6 runs (109 atoms): 480 to 812 s each on 16 vCPUs (Intel Xeon).", "melt and quench of the insulator on the channel with PET-MAD, 10 runs (292 atoms): 722 to 2,071 s each on 16 vCPUs (AMD EPYC, Intel Xeon).", "r²SCAN relaxation of the stack in our DFT code, 10 runs (382 atoms): 522 to 1,397 s each on 16 vCPUs (Intel Xeon)."]}